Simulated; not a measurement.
{"formula": "LaScNi2Ge2", "space_group": "P-3m1", "property": "optical response and colour of a metal", "method": {"name": "r²SCAN", "program": "dft", "known_error": "In our tests on 21 metals, its reflectance near 633 nm missed the measured one by 4 percentage points in the median, but by 19 to 28 in copper, TiN and AuAl₂, and in an earlier test by 38 in VN."}, "notes": ["The spectrum is that of independent particles, without local fields or spin–orbit coupling. The free electrons' damping isn't calculated, but taken as 0.1 eV. The transitions between bands are smeared by 0.1 eV, and their lifetimes, which would smooth peaks and dips, are left out.", "A reflectance is a flat surface's at normal incidence, and the colour is that of its mirror reflection in daylight. They and ε are means over polarisations. The film is free-standing and has that mean ε, and the sunlight is AM1.5G. The sphere is far smaller than the wavelength, and a value for a range is a mean over photon energy.", "r²SCAN misplaces the f levels of La, so the transitions from or to them are unreliable.", "The lowest plasmon is taken as the first energy at which ε₁ rises through zero with an ε₂ under 2, or under 5 if that zero is sharp. The strongest peak of energy loss can lie far higher. Over 8 eV ε₁ often grazes zero, so the plasmon can be many eV wide, and another zero could have counted. Its energy hasn't been tested against measurement."], "structure": {"cell": {"a": 4.202, "c": 7.109}, "sites": [["La", "1a", 0, 0, 0], ["Sc", "1b", 0, 0, 0.5], ["Ni", "2d", "1/3", "2/3", 0.3269], ["Ge", "2d", "1/3", "2/3", 0.7055]], "relaxed_in": "r²SCAN", "starting_structure": "a calculated one from the Alexandria database"}, "values": {"unscreened_plasma_energy_of_free_electrons_eV": 3.81, "least_unscreened_plasma_energy_over_polarisations_eV": 3.54, "polarisation_of_plasmon_and_onset": "none, as they are those of the mean ε", "lowest_plasmon_eV": 14.68, "interband_onset_eV": null, "reflectance_percent": {"450 nm": 44, "550 nm": 41, "633 nm": 43, "650 nm": 44}, "permittivity_at_633_nm": {"ε1": 4.0, "ε2": 13}, "interband_ε2": {"0.5 eV": 27, "0.75 eV": 25, "1 eV": 19, "1.25 eV": 11, "1.5 eV": 14, "2 eV": 13, "3 eV": 13, "5 eV": 10}, "colour_CIELAB": {"L*": 71, "a*": 2, "b*": -2, "C*": 2}, "sunlight_absorbed_by_an_opaque_piece_percent": 53, "daylight_through_a_10_nm_film_percent": 33, "width_of_hyperbolic_range_eV": 0.0, "absorption_of_a_small_sphere_in_water_um2_per_um3": {"400 to 700 nm": 15, "700 to 1350 nm": 7.6}, "mean_interband_ε2_from_800_to_2500_nm": 19}, "ground_state": {"method": "r²SCAN", "program": "dft", "energy_above_hull_meV_per_atom": 0, "magnetic_order": "none"}, "notes_on_the_results": {"notes": ["The free electrons' plasma energy is 3.81 eV (3.9 across c and 3.5 along c). The mean ε₁ first rises through zero at 1.20 eV, but with an ε₂ of 13 that is too damped to count as a plasmon. The lowest zero that is sharp, or has little loss, is the plasmon at 14.68 eV.", "Up to 8 eV, the mean ε₂ of the transitions between bands has local peaks of 28 at 0.6 eV and 16 at 1.7 eV. It is already over 1 at 0.3 eV, the lowest energy that is looked at, so no onset is given. A clear window, in which it stays under 1 just above the plasmon, is looked for only where the plasmon lies under 5 eV.", "At 633 nm, depending on the polarisation, it reflects 40% across c and 49% along c, a contrast of 9 points.", "Between 0.5 and 5 eV, a small sphere of it in water absorbs with its most prominent peak at 1.22 eV, where its cross-section for each volume is 9.5 μm² per μm³ and ε is 0.30 + 12i for the polarisation that absorbs most. By 5 eV that cross-section has risen further, to 43. The sphere's plasmon needs ε₁ near −3.5 and a small ε₂.", "From 4.48 eV to 5.46 eV, ε₁ is negative for one polarisation and positive for another, and that is the widest of several such stretches. But to count as hyperbolic it has to be larger in size than ε₂ in both, and no such range is 0.05 eV wide. Within that stretch it comes nearest at 4.72 eV, where ε is 2.6 + 8.6i across c and −2.1 + 11i along c."]}, "run_times": {"this_property": ["r²SCAN single point with independent-particle optics (6 atoms, 600 k-points, 104 bands, k·p interpolation between the k-points): 45 s on 4 vCPUs (AMD EPYC)."]}}